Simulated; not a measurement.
{"formula": "AlSb", "crystal": "AlSb", "space_group": "F-43m", "property": "how much a point defect lowers the lattice thermal conductivity", "of": {"defect": "Mg on Al's site", "site": "4a (0, 0, 0)", "charge": -1, "unpaired_electrons": 0, "guest's_distance_from_that_site_in_r²SCAN_Å": 0.0, "masses_amu": {"Mg": 24.3, "Al": 27.0}, "1e20_per_cm3_as_percent_of_the_atoms": 0.3}, "series": ["Defects on Al's site in AlSb, at a charge of −1, as scatterers of heat", "Mg on Al's site in AlSb, at each charge, as a scatterer of heat", "Mg on Al's site in different crystals, at a charge of −1, as a scatterer of heat"], "method": {"programs": "VASP 6.6.1 for the forces, phono3py 4.13 for three-phonon scattering and the Boltzmann equation, FourPhonon 1.3 for four-phonon scattering, and our own scripts for the sum over the three lowest branches, isotope scattering (by Tamura's formula), relaxations, force constants and T-matrix", "steps": ["The defect's spin and starting structure were taken from a separate search of ours in VASP, among several structures. By that search's energies in r²SCAN+rVV10, set against HSE06's band edges, this is its stable charge for Fermi levels from 0.05 to 1.76 eV above the valence-band top, in a gap of 1.76 eV.", "It was relaxed in r²SCAN in supercells of 64 and 216 sites, and from r²SCAN's structure in HSE06 and in PBEsol in 64, each at that method's own lattice constants, in a uniform background charge. Since one k-point can distort a defect in the small supercell, r²SCAN relaxed it there with 4 symmetric ones, and the force that one alone then leaves was taken out of the other two methods' relaxations. Its distances and stretching constants are given for the large supercell in r²SCAN, and for the small one in the other two.", "In each of those, force constants were calculated for the guest and its first neighbours, and for any far-moved or spin-bearing atoms and their neighbours, by moves of ±0.02 Å, with symmetry used for equivalent atoms. In r²SCAN's small supercell that was done for the nearest 17 atoms, out to about the second neighbours, and every method takes the outer ones' part from there. HSE06 and PBEsol take the change from the small supercell to the large one from r²SCAN. Further out, to about 12 Å, the change in the force constants comes from the defect's strain and the pure crystal's third-order constants.", "Each phonon's rate of scattering is the T-matrix's, which holds to all orders for one defect in an endless crystal (after Mingo and others, 2010). It's averaged over the defect's orientations, multiplied by the concentration, and added to the phonon's other rates. A rate that is given for a frequency is a weighted mean over the phonons within about 12% of it, each scaled to it as the fourth power (or within about 20% and as the square, for the pure crystal's). So near a sharp resonance it can be far from the rate at that very frequency. Mass and bonds interfere, so their separate parts don't add up to the whole. A resonance here is a frequency at which one scattering channel's phase shift rises through an odd multiple of π/2, where that channel scatters as strongly as it can. It may be sharp or very broad, and is counted only if the shift goes on by at least 0.1π before it falls back. The shifts are found with the crystal's spectrum smoothed over about 0.2% of its highest frequency, so a resonance that needs a sharper feature of that spectrum, such as a flat band's edge, isn't counted. In 200 tests on coarser grids of frequencies and wavevectors, 96% gave the same result within 3%. In the others the lowest resonance moved by up to 60%, or was found on only one grid.", "The pure crystal was relaxed in each method, at 0 K and with no thermal expansion. HSE06's was relaxed in r²SCAN with the hybrid's change in the forces and stress added, as found in a supercell of 64 atoms.", "Its harmonic force constants come from moving each atom by ±0.02 Å, in r²SCAN in a supercell of 216 atoms. HSE06's and PBEsol's are those, plus the method's own difference from r²SCAN in 64 atoms. Each supercell has one k-point, away from Γ, and a cutoff of 420 eV. The dipoles' long-range part has VASP's Born charges in PBEsol, and the electronic permittivity in r²SCAN from our DFT code. It's multiplied by 1.05 in HSE06 and 0.91 in PBEsol, as fitted to their distant force constants.", "Its third- and fourth-order constants were fitted to the forces in small, randomly shaken supercells, in r²SCAN and in PBEsol. HSE06 has no fit of its own. It takes r²SCAN's, with the third order multiplied by 1.04, the ratio of the two methods' cubic forces in one shaken supercell.", "The conductivity is the lattice's alone, with three-phonon, four-phonon and natural isotope scattering, and is a mean over directions unless one is named. Relaxation times were summed over a mesh of 29,791 wavevectors, except in the three lowest branches, which our own script summed over 6,000 distinct ones that crowd towards Γ. There the three- and four-phonon rates are interpolated, with the three-phonon ones near Γ calculated on meshes two and four times as fine. For longer waves than were calculated, both are taken to fall as the square of the frequency. What the full solution of the Boltzmann equation adds to the relaxation times' result was taken from a mesh of 9,261 wavevectors, and the tunnelling between branches was added."], "known_error": "This method missed our pass mark against measurements at 300 K. For 11 impurities that give few free carriers, r²SCAN's added thermal resistivity is typically off by a factor of 1.6, either way, where the mark was 1.5. The worst three are off by 2.5 to 3, and the conductivity itself typically by 22%. Of 21 pairs of their samples that differ clearly, 15 are in the right order. A twelfth impurity gave no result. It's much worse for dopants that give free carriers. For five in Si, 3C-SiC and GaN, the measured added resistivity is typically four times r²SCAN's, and can be far more, probably because the carriers' own scattering is left out. So these values aren't those of a crystal with that many free carriers. The change in the force constants is cut off beyond the nearest atoms, in every method alike. Against r²SCAN's own forces for a frozen sound wave, on ten dopants, that put the bonds' part of the scattering off by about 10% in the middle of the acoustic band, and by a typical factor of 1.5 (2.7 at worst) at the lowest frequencies tested, either way. Against published calculations of 12 defects, r²SCAN's added resistivity is within 40% for nine. For three shallow dopants it's about two to four times smaller than theirs, which we haven't explained."}, "results": {"r²SCAN": {"mean_conductivity_at_300_K_without_free_carriers_W_per_m_K": {"pure": 62.6, "1e17 per cm³": 62.5, "1e18 per cm³": 61.8, "1e19 per cm³": 56.3, "1e20 per cm³": 35.4, "1e21 per cm³": 14.3}, "defects_per_cm3_that_lower_it_by": {"a tenth": 9.8e+18, "half": 1.4e+20}, "with_1e20_defects_per_cm3": {"fall_at_300_K_percent": 43, "added_thermal_resistivity_at_300_K_m_K_per_kW": 12, "conductivity_at_300_K_with_part_of_the_scattering_W_per_m_K": {"the change of mass alone": 62.1, "the change of the bonds alone": 35.2}, "other_conductivities_W_per_m_K": {"at 200 K": {"pure": 104, "with_defects": 49.5}, "at 400 K": {"pure": 42.9, "with_defects": 27.5}, "at 600 K": {"pure": 25.1, "with_defects": 18.7}, "with boundaries that limit free paths to 20 nm, at 300 K": {"pure": 6.33, "with_defects": 4.92}, "with boundaries that limit free paths to 100 nm, at 300 K": {"pure": 17.9, "with_defects": 11.3}, "with boundaries that limit free paths to 1000 nm, at 300 K": {"pure": 42.6, "with_defects": 23.0}}, "below_which_half_of_the_heat_is_carried_by_relaxation_times_at_300_K": {"frequency_THz": {"pure": 1.9}, "free_path_nm": {"pure": 350}}, "mean_scattering_rates_of_phonons_at_300_K_per_ns": {"0.5 THz": {"by_the_defects": 0.029, "by_their_mass_alone": 3.3e-05, "by_their_bonds_alone": 0.029, "in_the_pure_crystal": 1.5}, "1 THz": {"by_the_defects": 0.68, "by_their_mass_alone": 0.00065, "by_their_bonds_alone": 0.69, "in_the_pure_crystal": 2.8}, "1.5 THz": {"by_the_defects": 18, "by_their_mass_alone": 0.0066, "by_their_bonds_alone": 19, "in_the_pure_crystal": 8.6}, "2 THz": {"by_the_defects": 54, "by_their_mass_alone": 0.036, "by_their_bonds_alone": 55, "in_the_pure_crystal": 19}, "3 THz": {"by_the_defects": 28, "by_their_mass_alone": 0.044, "by_their_bonds_alone": 28, "in_the_pure_crystal": 14}}}, "lowest_resonance": "none up to 3.7 THz, below which over 90% of the pure crystal's heat is carried", "the_guest's_neighbours": [{"to": "4 Sb", "distance_Å": 2.76, "stretching_constant_eV_per_Å2": 4.1}], "Al's_neighbours_in_the_pure_crystal": [{"to": "4 Sb", "distance_Å": 2.68, "stretching_constant_eV_per_Å2": 5.0}], "principal_stiffnesses_against_moving_that_atom_alone_eV_per_Å2": {"Mg": [5.9, 5.9, 5.9], "Al in the pure crystal": [8.2, 8.2, 8.2]}}, "PBEsol": {"mean_conductivity_at_300_K_without_free_carriers_W_per_m_K": {"pure": 40.7, "1e17 per cm³": 40.6, "1e18 per cm³": 40.3, "1e19 per cm³": 37.5, "1e20 per cm³": 26.1, "1e21 per cm³": 11.6}, "defects_per_cm3_that_lower_it_by": {"a tenth": 1.4e+19, "half": 2.3e+20}, "with_1e20_defects_per_cm3": {"fall_at_300_K_percent": 36, "added_thermal_resistivity_at_300_K_m_K_per_kW": 14, "conductivity_at_300_K_with_part_of_the_scattering_W_per_m_K": {"the change of mass alone": 40.5, "the change of the bonds alone": 26.0}, "other_conductivities_W_per_m_K": {"at 200 K": {"pure": 68.7, "with_defects": 37.8}, "at 400 K": {"pure": 28.0, "with_defects": 19.8}, "at 600 K": {"pure": 16.6, "with_defects": 13.2}, "with boundaries that limit free paths to 20 nm, at 300 K": {"pure": 5.02, "with_defects": 3.95}, "with boundaries that limit free paths to 100 nm, at 300 K": {"pure": 12.2, "with_defects": 8.23}, "with boundaries that limit free paths to 1000 nm, at 300 K": {"pure": 25.9, "with_defects": 16.0}}, "below_which_half_of_the_heat_is_carried_by_relaxation_times_at_300_K": {"frequency_THz": {"pure": 1.3}, "free_path_nm": {"pure": 400}}, "mean_scattering_rates_of_phonons_at_300_K_per_ns": {"0.5 THz": {"by_the_defects": 0.048, "by_their_mass_alone": 4.1e-05, "by_their_bonds_alone": 0.049, "in_the_pure_crystal": 1.7}, "1 THz": {"by_the_defects": 1.5, "by_their_mass_alone": 0.00089, "by_their_bonds_alone": 1.5, "in_the_pure_crystal": 3.1}, "1.5 THz": {"by_the_defects": 64, "by_their_mass_alone": 0.013, "by_their_bonds_alone": 67, "in_the_pure_crystal": 17}, "2 THz": {"by_the_defects": 41, "by_their_mass_alone": 0.048, "by_their_bonds_alone": 41, "in_the_pure_crystal": 35}, "3 THz": {"by_the_defects": 10, "by_their_mass_alone": 0.019, "by_their_bonds_alone": 10, "in_the_pure_crystal": 35}}}, "lowest_resonance": "none up to 3.3 THz, below which over 90% of the pure crystal's heat is carried", "the_guest's_neighbours": [{"to": "4 Sb", "distance_Å": 2.74, "stretching_constant_eV_per_Å2": 4.2}], "Al's_neighbours_in_the_pure_crystal": [{"to": "4 Sb", "distance_Å": 2.67, "stretching_constant_eV_per_Å2": 5.0}], "principal_stiffnesses_against_moving_that_atom_alone_eV_per_Å2": {"Mg": [5.7, 5.7, 5.7], "Al in the pure crystal": [7.9, 7.9, 7.9]}}}, "structure": {"host": {"cell_in_Å": {"r²SCAN": {"a": 6.184}, "PBEsol": {"a": 6.169}}, "sites_in_r²SCAN": [["Al", "4a", 0.0, 0.0, 0.0], ["Sb", "4c", 0.25, 0.25, 0.25]], "starting_structure": "a measured one from the Crystallography Open Database"}, "the_guest's_place_in_r²SCAN_as_fractions_of_the_cell": [0.0, 0.0, 0.0], "nearby_atoms_in_r²SCAN_in_Å_from_the_guest_with_x_along_a_and_y_in_the_plane_of_a_and_b": [["Mg", 0.0, 0.0, 0.0], ["Sb", 1.59, 1.59, 1.59], ["Sb", -1.59, -1.59, 1.59], ["Sb", -1.6, 1.59, -1.59], ["Sb", 1.59, -1.6, -1.59], ["Al", 3.1, 3.1, 0.03], ["Al", -3.1, -3.1, 0.03], ["Al", -0.04, 3.1, -3.1], ["Al", 0.03, -3.1, -3.1], ["Al", 3.1, -0.04, -3.1], ["Al", 0.03, 3.1, 3.1], ["Al", -3.1, 0.03, -3.1], ["Al", 3.1, 0.03, 3.1], ["Al", -0.04, -3.1, 3.1], ["Al", 3.1, -3.1, -0.03], ["Al", -3.1, 3.1, -0.03], ["Al", -3.1, -0.03, 3.1]]}, "notes": {"on all the methods": ["These values are for this defect alone, spread at random, with no clusters or precipitates. The higher concentrations may be far more than the crystal can dissolve.", "A charged defect comes with free carriers or with other defects that balance its charge, and their own scattering is left out, as is any heat that carriers conduct. For a shallow dopant, the free carriers can scatter more than the dopant does.", "The charge's pull on the ions is included only within the supercell. In 16 tests in r²SCAN, carrying it on to 11 Å by Coulomb's law typically raised the added resistivity by about 10% (from −4 to +21%), so it's probably a little low here, unless other charges screen that pull. The rates at the lowest frequencies typically rose by half, and at most nearly threefold, while some others fell. In 56 more tests it moved the lowest resonance by over 10% in about a tenth, and at most by a factor of two.", "Spin–orbit coupling is left out.", "In r²SCAN, the added resistivity at 1e20 per cm³ changes by 0.71% without the finest mesh of wavevectors, by relaxation times, and by 10% if the second neighbours' own force constants come from the strain alone.", "The pure crystal's own force constants and scattering rates were calculated once beforehand, in 218 core-hours, which the runs below leave out.", "VASP prints its BRMIX warning once in a charged cell's first, rough run, since that starts from neutral atoms' density. That one is harmless."]}, "run_times": ["r²SCAN relaxation in VASP, 3 runs (64 to 216 atoms): 390 to 1,717 s each on 32 vCPUs (AMD EPYC).", "r²SCAN relaxation in VASP (64 atoms): 86 s on 16 vCPUs (AMD EPYC).", "r²SCAN force constants in VASP (64 atoms): 776 s on 16 vCPUs (AMD EPYC).", "the change in the force constants, and the supercell's stability, 4 runs: 1 to 2 s each on 4 vCPUs (AMD EPYC, Intel Xeon).", "r²SCAN force constants in VASP, 2 runs (216 atoms): 956 to 2,369 s each on 32 vCPUs (AMD EPYC, Intel Xeon).", "the T-matrix, and the Boltzmann equation in phono3py, 3 runs: 312 to 433 s each on 16 vCPUs (AMD EPYC, Intel Xeon).", "the scattering's phase shifts, for any resonances, 3 runs: 67 to 95 s each on 16 vCPUs (AMD EPYC, Intel Xeon).", "HSE06 relaxation in VASP (64 atoms): 478 s on 16 vCPUs (AMD EPYC).", "HSE06 force constants in VASP (64 atoms): 1,249 s on 16 vCPUs (AMD EPYC).", "PBEsol relaxation in VASP (64 atoms): 111 s on 16 vCPUs (AMD EPYC).", "PBEsol force constants in VASP (64 atoms): 144 s on 16 vCPUs (Intel Xeon)."]}